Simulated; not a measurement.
{"title": "AlCl₂* → AlCl* + Cl*, at the two atoms of one dimer (Si–AlCl₂ and Si–Cl) on Si(001)-2×1", "sort": "decomposition of an adsorbed fragment", "process": "epitaxy on Si from the vapour, or its doping, pretreatment or contamination", "equation": "AlCl₂* → AlCl* + Cl*", "surface": "Si(001)-2×1: rows of dimers, eight to a cell. It is clean but for the reacting site. The site is the two atoms of one dimer (Si and Si), of which the first bears AlCl₂ and the second Cl. In the equation, * marks a group on the surface.", "series": [{"series": "decomposition of an adsorbed fragment, as the reaction changes (crystal: Si; face: (001)-2×1; cover of the other sites: none; site: the two atoms of one dimer; other atom's group: Cl)", "what_changes": "the reaction", "here": "AlCl₂* → AlCl* + Cl*, at the two atoms of one dimer (Si–AlCl₂ and Si–Cl)"}, {"series": "decomposition of an adsorbed fragment, as the crystal changes (reaction: AlCl₂* → AlCl* + Cl*; face: (001)-2×1; cover of the other sites: none; site: the two atoms of one dimer; other atom's group: Cl)", "what_changes": "the crystal", "here": "Si, at the two atoms of one dimer (Si–AlCl₂ and Si–Cl)"}, {"series": "decomposition of an adsorbed fragment, as the crystal changes (reaction: AlCl₂* → AlCl* + Cl*; face: (001)-2×1; cover of the other sites: none; other atom's group: Cl; strain: that of growth on Si; at the two atoms of one dimer (Si–AlCl₂ and Si–Cl))", "what_changes": "the crystal", "here": "Si"}, {"series": "decomposition of an adsorbed fragment, as the site changes (reaction: AlCl₂* → AlCl* + Cl*; crystal: Si; face: (001)-2×1; cover of the other sites: none; other atom's group: Cl)", "what_changes": "the site", "here": "at the two atoms of one dimer (Si–AlCl₂ and Si–Cl)"}, {"series": "decomposition of an adsorbed fragment, as the top layers change (reaction: AlCl₂* → AlCl* + Cl*; crystal: Si; face: (001)-2×1; cover of the other sites: none; site: the two atoms of one dimer; other atom's group: Cl)", "what_changes": "the top layers", "here": "the crystal's own, at the two atoms of one dimer (Si–AlCl₂ and Si–Cl)"}], "method": {"slab": "The slab has 7 atomic layers, and was built at the bulk's r²SCAN+rVV10 lattice constants. Its lowest two layers are held, as is the underside's ending of H. The top's reconstruction and cover were chosen, and weren't tested against others. For this record DFT relaxed all but the 64 held atoms of the slab's 148 (AlSi₁₁₂H₃₂Cl₃), in a periodic cell of 15.37 by 15.37 Å at 90° (2.36 nm²) that is 25 Å high.", "dft": "Plane-wave PAW DFT in our DFT code, with a cutoff of 510 eV (around which the plane waves fade out), the single k-point (0.25, 0.25), Gaussian smearing of 0.02 eV and a dipole correction. Structures were converged on r²SCAN+rVV10's own forces, to 0.03 eV/Å unless a doubt says otherwise, by our optimiser, in which a learned potential only chooses the next point. Each energy is then a single point with a search for lower electronic states, magnetic ones included. The values in HSE06-D3(BJ), rev-vdW-DF2 and RPBE are such single points on r²SCAN+rVV10's structures, and not those methods' own minima or saddles. RPBE has no dispersion term, so can put a state that dispersion binds, as it does a large adsorbed molecule, far too high.", "search": "Paths were searched with the potential PET-MAD (PET-MAD-S 1.6, learned from r²SCAN without spin), with D3(BJ) added. From 13 choices of reacting atoms it relaxed 105 poses with the bonds half made, tried to climb from 19 of them to saddles, and drove the bonds from 10 other starts, and found 14 paths, repeats included. The choices were of these sorts: the group's Cl moves to a surface Si atom that is two bonds from its site, and its Al atom bonds to a surface Si atom that is bonded to its site; the group's Cl moves to a surface Si atom that is two bonds from its site, and its Al atom bonds to a surface Si atom that is two bonds from its site; the group's Cl moves to a surface Si atom that is two bonds from its site, and its Al atom bonds to a surface Si atom that is three or more bonds from its site; the group's Cl moves to a surface Si atom that is three or more bonds from its site, and its Al atom bonds to a surface Si atom that is bonded to its site; the group's Cl moves to a surface Si atom that is three or more bonds from its site, and its Al atom bonds to a surface Si atom that is two bonds from its site; the group's Cl moves to a surface Si atom that is three or more bonds from its site, and its Al atom bonds to a surface Si atom that is three or more bonds from its site. 4 of the lowest paths were then tried in DFT. The record gives one that runs downhill from the gas if there is one, and otherwise the lowest, preferring those without side reactions. Each saddle has a negative curvature in DFT, and was followed down on both sides. A lower path, or another reaction altogether, may exist.", "zero_point_terms": "They are harmonic, from the vibrations of 11 atoms at and around the reacting bonds, with all the others held. Each is for r²SCAN+rVV10's own states, and needn't suit a method whose value is between others.", "warnings": "The optimiser's points go through the program's interface for dynamics, which can warn of a trajectory's energy whenever the search jumps to an unrelated structure. A real change of electronic state at a given structure shows against its single point, and is then listed as a doubt."}, "known_errors": ["This sort of step missed our check against measurements. Against a barrier that we estimated from the measured lifetime of SiH₃ on Si(001) and an assumed prefactor, with zero-point terms added and the lowest of our mechanisms, r²SCAN+rVV10 was 0.34 eV too low (36% of its size). On the same structures the error was 0.34 eV (37%) in HSE06-D3(BJ), 0.53 eV (56%) in rev-vdW-DF2, 0.40 eV (43%) in RPBE.", "In 94 random steps of this kind, a second search with two to four times the tries found a path more than 0.1 eV lower, or one with no barrier, in 6, where barriers averaged 1.0 eV. Six slower ones hadn't ended, and neither search can find a mechanism that wasn't among its routes.", "On our structures, mostly of non-metals, VASP's single points repeated 133 of r²SCAN+rVV10's barriers to 0.008 eV on average (1% of their mean size), and 159 reaction energies to 0.012 eV (1%). A finer k-mesh moved such values by under 0.01 eV on average (under 1%), and by 0.17 eV at most.", "Energies are electronic ones, extrapolated to no smearing, with no zero-point, thermal or entropy terms and no spin–orbit coupling. They hold for this slab and coverage, and the slab's size wasn't varied for this case."], "doubts": ["Some of these results are doubtful; see the notes after them."], "reacting_bonds": {"site_and_mechanism": "the group's Cl moves to a surface Si atom that is two bonds from its site, and its Al atom bonds to a surface Si atom that is three or more bonds from its site", "bonds_to_form": ["Cl147–Si7", "Al146–Si8"], "bonds_to_break": ["Al146–Cl147"]}, "outcome": "Three saddles were found on the path.", "values": [{"quantity": "barrier"}, {"quantity": "reverse barrier"}, {"quantity": "reaction energy"}, {"quantity": "reaction energy to the lowest product found"}], "notes": ["Where two minima follow each other on the path, the saddle between them wasn't located. They can differ in conformation or in bonding.", "The first search's path had its top at +0.19 eV from the surface before the step in r²SCAN+rVV10, and a saddle at which none of the step's bonds was clearly changing. So the search was repeated from another seed. That gave a path whose saddles and end reach +0.19 eV, and whose last energy, with any further reactions, is -0.02 eV. It was less sound or not clearly better, so this record gives the first. The first's last energy is -0.02 eV.", "HSE06-D3(BJ)'s values are less sure, since the program warned of the surface before the step, the path's start, saddle 1, intermediate 1, saddle 2, intermediate 3, saddle 3 and the path's end (dispersion reference change)."], "states": {"about": "All of these are r²SCAN+rVV10's, unless a key names another method. An atom's number is its place in the cell, and a bonded neighbour is any atom within about 1.3 times the sum of the covalent radii, which at a saddle can be a mere contact. Energies count from the surface before the step, with any arriving gas far away. An imaginary wavenumber is from DFT's curvature along a direction that the optimiser's model gave, so its size is a lower limit. Bader's charges are left out where their basins were doubtful, and on a slab with covalent bonds between like atoms, where their signs can mislead. Löwdin's are on another scale, and are too positive by the electrons that their orbitals miss, as their mean shows. A slab's gap and edges are those of the whole thin slab at its k-points, surface states and underside included, so they aren't the material's own. Those points omit Γ, so they can overstate even the slab's gap, and serve only to compare states. The dipole is the whole cell's, and is positive where its positive end is on top.", "in_order": [{"state": "the surface before the step", "is": "a minimum", "energy_eV": 0.0, "lengths_Å": {"Cl147–Si7": 4.05, "Al146–Si8": 6.33, "Al146–Cl147": 2.12}, "bonded_neighbours_Å": {"Si7": "Si8 2.31, Si19 2.37, Si23 2.39", "Si8": "Si7 2.31, Si24 2.33, Si20 2.33", "Al146": "Cl147 2.12, Cl148 2.12, Si11 2.59, Si10 2.77", "Cl147": "Al146 2.12"}, "loewdin_charges_e": {"Si7": -0.1, "Si8": 0.23, "Al146": 0.66, "Cl147": -0.31, "mean of all atoms": 0.04}, "gap_eV": {"r²SCAN+rVV10": 0.5, "HSE06-D3(BJ)": 0.87}, "band_edges_from_the_vacuum_eV": {"r²SCAN+rVV10": {"highest_filled": -5.64, "lowest_empty": -5.14}, "HSE06-D3(BJ)": {"highest_filled": -5.83, "lowest_empty": -4.96}}, "dipole_e_Å": -0.77}, {"state": "the path's start", "is": "a minimum", "energy_eV": -0.15, "lengths_Å": {"Cl147–Si7": 3.78, "Al146–Si8": 4.79, "Al146–Cl147": 2.11}, "bonded_neighbours_Å": {"Si7": "Si8 2.31, Si19 2.33, Si23 2.33", "Si8": "Si7 2.31, Si24 2.38, Si20 2.39", "Al146": "Cl148 2.09, Cl147 2.11, Cl145 2.44, Si11 2.44", "Cl147": "Al146 2.11"}, "loewdin_charges_e": {"Si7": 0.25, "Si8": -0.1, "Al146": 0.78, "Cl147": -0.31, "mean of all atoms": 0.04}, "gap_eV": {"r²SCAN+rVV10": 0.6, "HSE06-D3(BJ)": 0.96}, "dipole_e_Å": -0.73, "other_bonds_since_the_reactants": "Cl145–Al146 formed, and Si10–Al146 parted"}, {"state": "saddle 1", "is": "a saddle", "energy_eV": -0.11, "lengths_Å": {"Cl147–Si7": 2.9, "Al146–Si8": 4.54, "Al146–Cl147": 2.17}, "angles_deg": {"Al146–Cl147–Si7": 105, "Cl147–Al146–Si8": 54}, "imaginary_wavenumber_per_cm": 43, "bonded_neighbours_Å": {"Si7": "Si8 2.34, Si23 2.35, Si19 2.36", "Si8": "Si7 2.34, Si24 2.38, Si20 2.38", "Al146": "Cl148 2.09, Cl147 2.17, Cl145 2.41, Si11 2.42", "Cl147": "Al146 2.17"}, "loewdin_charges_e": {"Si7": 0.28, "Si8": -0.14, "Al146": 0.77, "Cl147": -0.26, "mean of all atoms": 0.04}, "gap_eV": {"r²SCAN+rVV10": 0.56, "HSE06-D3(BJ)": 0.93}, "dipole_e_Å": -0.58, "other_bonds_since_the_reactants": "Cl145–Al146 formed, and Si10–Al146 parted"}, {"state": "intermediate 1", "is": "a minimum", "energy_eV": -0.16, "lengths_Å": {"Cl147–Si7": 2.38, "Al146–Si8": 4.37, "Al146–Cl147": 2.31}, "bonded_neighbours_Å": {"Si7": "Si23 2.36, Si8 2.38, Si19 2.38, Cl147 2.38", "Si8": "Si24 2.37, Si20 2.38, Si7 2.38", "Al146": "Cl148 2.09, Cl147 2.31, Cl145 2.35, Si11 2.41", "Cl147": "Al146 2.31, Si7 2.38"}, "loewdin_charges_e": {"Si7": 0.29, "Si8": -0.18, "Al146": 0.76, "Cl147": -0.15, "mean of all atoms": 0.04}, "gap_eV": {"r²SCAN+rVV10": 0.5, "HSE06-D3(BJ)": 0.87}, "dipole_e_Å": -0.39, "other_bonds_since_the_reactants": "Cl145–Al146 formed, and Si10–Al146 parted"}, {"state": "saddle 2", "is": "a saddle", "energy_eV": 0.19, "lengths_Å": {"Cl147–Si7": 2.34, "Al146–Si8": 3.51, "Al146–Cl147": 2.28}, "angles_deg": {"Al146–Cl147–Si7": 88, "Cl147–Al146–Si8": 76}, "imaginary_wavenumber_per_cm": 78, "bonded_neighbours_Å": {"Si7": "Si23 2.33, Si19 2.33, Si8 2.37, Cl147 2.34", "Si8": "Si7 2.37, Si24 2.38, Si20 2.43", "Al146": "Cl148 2.08, Cl147 2.28, Si11 2.45", "Cl147": "Al146 2.28, Si7 2.34"}, "loewdin_charges_e": {"Si7": 0.28, "Si8": -0.18, "Al146": 0.72, "Cl147": -0.14, "mean of all atoms": 0.04}, "gap_eV": {"r²SCAN+rVV10": 0.6, "HSE06-D3(BJ)": 0.96}, "dipole_e_Å": -0.44, "other_bonds_since_the_reactants": "Si10–Al146 parted"}, {"state": "intermediate 2", "is": "a minimum", "energy_eV": -0.02, "lengths_Å": {"Cl147–Si7": 2.21, "Al146–Si8": 2.65, "Al146–Cl147": 2.45}, "other_bonds_since_the_reactants": "Si10–Al146 parted"}, {"state": "intermediate 3", "is": "a minimum", "energy_eV": -0.16, "lengths_Å": {"Cl147–Si7": 2.31, "Al146–Si8": 2.41, "Al146–Cl147": 2.36}, "bonded_neighbours_Å": {"Si7": "Cl147 2.31, Si23 2.35, Si19 2.36, Si8 2.38", "Si8": "Si24 2.33, Si20 2.35, Si7 2.38, Al146 2.41", "Al146": "Cl148 2.09, Cl145 2.30, Cl147 2.36, Si8 2.41", "Cl147": "Si7 2.31, Al146 2.36"}, "loewdin_charges_e": {"Si7": 0.31, "Si8": -0.14, "Al146": 0.76, "Cl147": -0.14, "mean of all atoms": 0.04}, "gap_eV": {"r²SCAN+rVV10": 0.51, "HSE06-D3(BJ)": 0.87}, "dipole_e_Å": -0.39, "other_bonds_since_the_reactants": "Cl145–Al146 formed, and Si10–Al146 and Si11–Al146 parted"}, {"state": "saddle 3", "is": "a saddle", "energy_eV": 0.19, "lengths_Å": {"Cl147–Si7": 2.1, "Al146–Si8": 2.45, "Al146–Cl147": 3.34}, "angles_deg": {"Al146–Cl147–Si7": 74, "Cl147–Al146–Si8": 76}, "imaginary_wavenumber_per_cm": 77, "bonded_neighbours_Å": {"Si7": "Cl147 2.10, Si19 2.34, Si23 2.34, Si8 2.40", "Si8": "Si24 2.35, Si7 2.40, Si20 2.42, Al146 2.45", "Al146": "Cl148 2.08, Cl145 2.28, Si8 2.45", "Cl147": "Si7 2.10"}, "loewdin_charges_e": {"Si7": 0.37, "Si8": -0.13, "Al146": 0.72, "Cl147": -0.23, "mean of all atoms": 0.04}, "gap_eV": {"r²SCAN+rVV10": 0.6, "HSE06-D3(BJ)": 0.96}, "dipole_e_Å": -0.44, "other_bonds_since_the_reactants": "Cl145–Al146 formed, and Si10–Al146 and Si11–Al146 parted"}, {"state": "the path's end", "is": "a minimum", "energy_eV": -0.02, "lengths_Å": {"Cl147–Si7": 2.12, "Al146–Si8": 2.63, "Al146–Cl147": 2.96}, "bonded_neighbours_Å": {"Si7": "Cl147 2.12, Si19 2.32, Si23 2.32, Si8 2.38", "Si8": "Si24 2.36, Si7 2.38, Si20 2.47, Al146 2.63", "Al146": "Cl148 2.10, Cl145 2.46, Si8 2.63, Si11 2.65", "Cl147": "Si7 2.12"}, "loewdin_charges_e": {"Si7": 0.35, "Si8": -0.12, "Al146": 0.59, "Cl147": -0.2, "mean of all atoms": 0.04}, "gap_eV": {"r²SCAN+rVV10": 0.67, "HSE06-D3(BJ)": 1.04}, "dipole_e_Å": -0.62, "other_bonds_since_the_reactants": "Cl145–Al146 formed, and Si10–Al146 parted"}]}, "structures": {"about": "Positions in Å of the reacting groups and the atoms that hold them, with the vacuum along +z. The slab is periodic in its plane, so two bonded atoms may be printed a cell apart. The minima and saddles are r²SCAN+rVV10's.", "the path's start": "Si7 8.79 3.86 14.58; Si8 11.00 3.82 15.23; Si11 8.32 7.72 14.99; Si19 7.78 1.92 13.77; Si20 11.41 1.93 13.83; Si23 7.78 5.80 13.76; Si24 11.42 5.67 13.79; Cl145 11.12 7.66 17.00; Al146 8.72 7.45 17.39; Cl147 8.48 5.44 18.00; Cl148 8.33 8.97 18.77", "saddle 1": "Si7 8.78 3.92 14.70; Si8 11.06 3.82 15.26; Si11 8.29 7.70 14.93; Si19 7.79 1.97 13.83; Si20 11.41 1.95 13.83; Si23 7.79 5.79 13.69; Si24 11.42 5.64 13.76; Cl145 10.95 7.41 17.03; Al146 8.58 7.06 17.24; Cl147 8.21 4.92 17.36; Cl148 8.08 8.07 19.00", "saddle 2": "Si7 8.56 3.88 14.69; Si8 10.85 3.98 15.26; Si11 8.49 7.56 14.99; Si19 7.75 1.90 13.75; Si20 11.37 2.01 13.92; Si23 7.83 5.80 13.59; Si24 11.43 5.68 13.70; Cl145 11.64 7.66 16.79; Al146 8.69 6.14 16.98; Cl147 7.49 4.21 16.74; Cl148 8.96 6.38 19.03", "the path's end": "Si7 8.33 3.85 14.76; Si8 10.67 4.08 15.13; Si11 8.52 7.45 15.13; Si19 7.74 1.88 13.70; Si20 11.36 2.00 13.98; Si23 7.79 5.79 13.61; Si24 11.42 5.71 13.59; Cl145 11.63 7.45 16.71; Al146 9.76 5.86 16.84; Cl147 7.48 3.98 16.70; Cl148 9.61 5.73 18.93"}, "notes_on_the_results": {"doubts": ["As relaxed, the path's start differs from the surface as it was built and described: it has gained 1 Cl–Al bond.", "The program warned of the lowest product in HSE06-D3(BJ) (dispersion reference change).", "At saddle 3 none of the step's own bonds is clearly forming or breaking: each is either well beyond a bond's length or little changed by the unstable mode, in which Al146 moves most. So it's either a very loose saddle or that of another motion on the way, such as a group's turning. Values that rest on it are this path's, and a better path may lie lower."]}, "run_times": ["relaxations with the learned potential PET-MAD and D3(BJ) (148 atoms): 101 s on 8 vCPUs (Intel Xeon).", "r²SCAN+rVV10 relaxation in our DFT code, with the learned potential PET-MAD choosing the steps, 13 runs (148 atoms): 70 to 580 s each on 16 vCPUs (AMD EPYC, Intel Xeon).", "r²SCAN+rVV10 single point in our DFT code, with a search for lower electronic states, 29 runs (148 atoms): 124 to 749 s each on 16 vCPUs (AMD EPYC, AMD EPYC 9755, Intel Xeon).", "search for the step's paths with the learned potential PET-MAD and D3(BJ), 2 runs (148 atoms): 4,114 to 8,132 s each on 16 vCPUs (AMD EPYC, Intel Xeon).", "r²SCAN+rVV10 search for saddles and their ends in our DFT code, with the learned potential PET-MAD choosing the steps, 2 runs (148 atoms): 2,551 to 8,667 s each on 16 vCPUs (AMD EPYC).", "rev-vdW-DF2 single point in our DFT code, with a search for lower electronic states, 2 runs (148 atoms): 121 to 150 s each on 16 vCPUs (AMD EPYC 9755).", "RPBE single point in our DFT code, with a search for lower electronic states, 2 runs (148 atoms): 58 to 64 s each on 16 vCPUs (AMD EPYC).", "HSE06-D3(BJ) single point in our DFT code, with a search for lower electronic states (148 atoms): 566 s on 16 vCPUs (AMD EPYC).", "rev-vdW-DF2 single points on 7 structures in our DFT code, with a search for lower electronic states, 2 runs (148 atoms): 732 to 1,098 s each on 16 vCPUs (Intel Xeon).", "RPBE single points on 7 structures in our DFT code, with a search for lower electronic states, 2 runs (148 atoms): 630 to 632 s each on 16 vCPUs (Intel Xeon).", "HSE06-D3(BJ) single points on 7 structures in our DFT code, with a search for lower electronic states (148 atoms): 7,687 s on 16 vCPUs (Intel Xeon).", "r²SCAN+rVV10 force constants by finite differences in our DFT code, 15 runs (148 atoms): 668 to 2,346 s each on 16 vCPUs (AMD EPYC, AMD EPYC 9755, Intel Xeon).", "HSE06-D3(BJ) single points on 7 structures in our DFT code, with a search for lower electronic states (148 atoms): 148 s on one H100.", "search for the lowest product with the learned potential PET-MAD and D3(BJ) (148 atoms): 461 s on 16 vCPUs (Intel Xeon).", "HSE06-D3(BJ) single point in our DFT code, with a search for lower electronic states (148 atoms): 21 s on one H100."]}